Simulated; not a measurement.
{"material": "amorphous BeMgO₂ on GaN", "family": "amorphous insulators on GaN and silicon carbide", "design": {"channel": "GaN", "host": "Be", "guest": "Mg", "share": 0.5, "nitrogen": 0}, "what": "one periodic stack of amorphous BeMgO₂ and GaN(0001), with two interfaces", "formula": "Be37Ga120Mg37H18N120O83", "method": "Quenched from the melt with the learned potential PET-MAD, and partly relaxed in r²SCAN with the channel's inner planes held. The barriers use this stack's line-up, HSE06 edges for the channel, and dielectric-dependent PBE0 edges for the vibrating glass. The channel is two mirrored halves, whose backs are capped with hydrogen and face each other across a gap.", "check_against_measurements": {"summary": "Barriers for holes were compared with 18 photoemission values from three groups, mostly of simple oxides on GaN. A change of insulator within one group's values was 0.63 eV off, against 1.03 eV for predicting no change, but among the metal oxides alone it was hardly better than predicting no change. Barriers for electrons failed the same check (1.6 eV off, no better than no change), and oxynitrides, the interface's own dipole and the other properties are unchecked.", "properties": {"barrier for holes": {"bar": "missed, with an error in a change of 0.63 eV, where 0.5 was allowed and predicting no change gives 1.03", "least_change_taken_as_resolved": "0.65 eV"}}, "failed": {"barrier for electrons": "an error in a change of 1.63 eV, against a bar of 0.50 and 1.60 for predicting no change"}}, "known_limit": "Against 12 measured cases on GaN and SiC, ten of this method's conduction edges were within about 0.8 eV, as often high as low. MgO's was about 3 eV too low, and that of an oxide of Al and Ti 1.5 eV too high. So a change in the barrier for electrons between insulators was no better than predicting none.", "caveats": ["By our own rule, a cell is partly crystallised if its cations' strongest Bragg peak is over half a perfect crystal's. Glassy ones have 0.15 to 0.4 of it, and some lie between.", "The hybrid's gaps of these glasses can miss those of real films by about 2 eV either way. Silica's is 9.9 eV against a measured 8.9 (Afanas'ev and Stesmans, 2000), and MgO's barriers on GaN are 2.3 eV for holes and 0.1 for electrons, against a measured 1.2 and 2.8 (Supardan and colleagues, 2019)."], "against_photoemission": "This very pair wasn't compared. In the check's MgO on GaN, the insulator's conduction edge over the channel's valence edge is 2.91 eV below one group's measured value, and the barrier for holes is 1.12 eV above one group's measured value. This design may miss by another amount.", "quench_ps": 13.8, "partly_crystallised": false, "strongest_bragg_peak_of_the_cations": 0.203, "barriers_ev": {"electrons": 2.465, "holes": 1.303}, "r2scan_gap_at_one_k_point_ev": 1.867, "largest_force_left_ev_angstrom": 0.139, "structure_from_learned_potential": {"lattice_angstrom": [[9.567, 5.524, 0.0], [-9.567, 5.524, 0.0], [0.0, 0.0, 45.662]], "sites_fractional": [["Ga", 0.9951, 0.4943, 0.6152], ["Ga", 0.1691, 0.8375, 0.6139], ["Ga", 0.0051, 0.0031, 0.6128], ["Ga", 0.1676, 0.337, 0.6153], ["Ga", 0.3276, 0.6696, 0.6148], ["Ga", 0.3371, 0.1693, 0.6141], ["Ga", 0.5033, 0.5036, 0.6151], ["Ga", 0.667, 0.8341, 0.6126], ["Ga", 0.5047, 0.0015, 0.6135], ["Ga", 0.6731, 0.333, 0.6144], ["Ga", 0.8363, 0.6673, 0.614], ["Ga", 0.8341, 0.1661, 0.6129], ["N", 0.1601, 0.6654, 0.6011], ["N", 0.3385, 0.0033, 0.6001], ["N", 0.1702, 0.1716, 0.6001], ["N", 0.3339, 0.5038, 0.6012], ["N", 0.498, 0.831, 0.5999], ["N", 0.5047, 0.3358, 0.6016], ["N", 0.6687, 0.6679, 0.6002], ["N", 0.8366, 0.0003, 0.6], ["N", 0.6695, 0.1669, 0.599], ["N", 0.8351, 0.5012, 0.5998], ["N", 0.0028, 0.8362, 0.5997], ["N", 0.0011, 0.3329, 0.6001], ["Ga", 0.1655, 0.6662, 0.5579], ["Ga", 0.3342, 0.0006, 0.5574], ["Ga", 0.1673, 0.1678, 0.5575], ["Ga", 0.3334, 0.5006, 0.5581], ["Ga", 0.4993, 0.8327, 0.5573], ["Ga", 0.5009, 0.3338, 0.5581], ["Ga", 0.6669, 0.6664, 0.5575], ["Ga", 0.8339, 0.0001, 0.5571], ["Ga", 0.6669, 0.1668, 0.557], ["Ga", 0.8338, 0.5001, 0.5575], ["Ga", 0.0003, 0.8334, 0.5573], ["Ga", 0.0006, 0.3336, 0.5575], ["N", 0.0, 0.5, 0.5436], ["N", 0.1667, 0.8333, 0.5436], ["N", 0.0, 0.0, 0.5436], ["N", 0.1667, 0.3333, 0.5436], ["N", 0.3333, 0.6667, 0.5436], ["N", 0.3333, 0.1667, 0.5436], ["N", 0.5, 0.5, 0.5436], ["N", 0.6667, 0.8333, 0.5436], ["N", 0.5, 0.0, 0.5436], ["N", 0.6667, 0.3333, 0.5436], ["N", 0.8333, 0.6667, 0.5436], ["N", 0.8333, 0.1667, 0.5436], ["Ga", 0.0, 0.5, 0.5007], ["Ga", 0.1667, 0.8333, 0.5007], ["Ga", 0.0, 0.0, 0.5007], ["Ga", 0.1667, 0.3333, 0.5007], ["Ga", 0.3333, 0.6667, 0.5007], ["Ga", 0.3333, 0.1667, 0.5007], ["Ga", 0.5, 0.5, 0.5007], ["Ga", 0.6667, 0.8333, 0.5007], ["Ga", 0.5, 0.0, 0.5007], ["Ga", 0.6667, 0.3333, 0.5007], ["Ga", 0.8333, 0.6667, 0.5007], ["Ga", 0.8333, 0.1667, 0.5007], ["N", 0.1667, 0.6667, 0.4867], ["N", 0.3333, 1.0, 0.4867], ["N", 0.1667, 0.1667, 0.4867], ["N", 0.3333, 0.5, 0.4867], ["N", 0.5, 0.8333, 0.4867], ["N", 0.5, 0.3333, 0.4867], ["N", 0.6667, 0.6667, 0.4867], ["N", 0.8333, 1.0, 0.4867], ["N", 0.6667, 0.1667, 0.4867], ["N", 0.8333, 0.5, 0.4867], ["N", 0.0, 0.8333, 0.4867], ["N", 1.0, 0.3333, 0.4867], ["Ga", 0.1667, 0.6667, 0.4438], ["Ga", 0.3333, 1.0, 0.4438], ["Ga", 0.1667, 0.1667, 0.4438], ["Ga", 0.3333, 0.5, 0.4438], ["Ga", 0.5, 0.8333, 0.4438], ["Ga", 0.5, 0.3333, 0.4438], ["Ga", 0.6667, 0.6667, 0.4438], ["Ga", 0.8333, 1.0, 0.4438], ["Ga", 0.6667, 0.1667, 0.4438], ["Ga", 0.8333, 0.5, 0.4438], ["Ga", 0.0, 0.8333, 0.4438], ["Ga", 1.0, 0.3333, 0.4438], ["N", 0.0, 0.5, 0.4298], ["N", 0.1667, 0.8333, 0.4298], ["N", 0.0, 0.0, 0.4298], ["N", 0.1667, 0.3333, 0.4298], ["N", 0.3333, 0.6667, 0.4298], ["N", 0.3333, 0.1667, 0.4298], ["N", 0.5, 0.5, 0.4298], ["N", 0.6667, 0.8333, 0.4298], ["N", 0.5, 0.0, 0.4298], ["N", 0.6667, 0.3333, 0.4298], ["N", 0.8333, 0.6667, 0.4298], ["N", 0.8333, 0.1667, 0.4298], ["Ga", 0.0, 0.5, 0.3869], ["Ga", 0.1667, 0.8333, 0.3869], ["Ga", 0.0, 0.0, 0.3869], ["Ga", 0.1667, 0.3333, 0.3869], ["Ga", 0.3333, 0.6667, 0.3869], ["Ga", 0.3333, 0.1667, 0.3869], ["Ga", 0.5, 0.5, 0.3869], ["Ga", 0.6667, 0.8333, 0.3869], ["Ga", 0.5, 0.0, 0.3869], ["Ga", 0.6667, 0.3333, 0.3869], ["Ga", 0.8333, 0.6667, 0.3869], ["Ga", 0.8333, 0.1667, 0.3869], ["N", 0.1667, 0.6667, 0.3729], ["N", 0.3333, 1.0, 0.3729], ["N", 0.1667, 0.1667, 0.3729], ["N", 0.3333, 0.5, 0.3729], ["N", 0.5, 0.8333, 0.3729], ["N", 0.5, 0.3333, 0.3729], ["N", 0.6667, 0.6667, 0.3729], ["N", 0.8333, 1.0, 0.3729], ["N", 0.6667, 0.1667, 0.3729], ["N", 0.8333, 0.5, 0.3729], ["N", 0.0, 0.8333, 0.3729], ["N", 1.0, 0.3333, 0.3729], ["H", 0.3333, 1.0, 0.3506], ["H", 0.1667, 0.1667, 0.3506], ["H", 0.3333, 0.5, 0.3506], ["H", 0.5, 0.8333, 0.3506], ["H", 0.6667, 0.6667, 0.3506], ["H", 0.6667, 0.1667, 0.3506], ["H", 0.8333, 0.5, 0.3506], ["H", 0.0, 0.8333, 0.3506], ["H", 1.0, 0.3333, 0.3506], ["Ga", 0.0067, 0.5051, 0.9974], ["Ga", 0.169, 0.8347, 0.0006], ["Ga", 0.9996, 0.9997, 0.002], ["Ga", 0.1649, 0.3322, 0.0001], ["Ga", 0.3375, 0.6667, 0.9973], ["Ga", 0.3313, 0.1678, 0.0005], ["Ga", 0.4959, 0.5011, 0.999], ["Ga", 0.6681, 0.8381, 0.0007], ["Ga", 0.503, 0.0048, 0.9991], ["Ga", 0.6644, 0.3351, 0.0008], ["Ga", 0.8326, 0.6655, 0.0021], ["Ga", 0.8352, 0.17, 0.0085], ["N", 0.1717, 0.6675, 0.0131], ["N", 0.3364, 0.0029, 0.0141], ["N", 0.1652, 0.1667, 0.0151], ["N", 0.3308, 0.5004, 0.0137], ["N", 0.4996, 0.8358, 0.0131], ["N", 0.4985, 0.3362, 0.0142], ["N", 0.6642, 0.6682, 0.0141], ["N", 0.8337, 0.0023, 0.0156], ["N", 0.6672, 0.1691, 0.0148], ["N", 0.8367, 0.4984, 0.0138], ["N", 0.0009, 0.8332, 0.015], ["N", 0.0007, 0.3384, 0.0145], ["Ga", 0.1678, 0.6666, 0.0562], ["Ga", 0.3336, 0.0004, 0.0568], ["Ga", 0.167, 0.167, 0.0573], ["Ga", 0.3336, 0.5008, 0.0564], ["Ga", 0.499, 0.8331, 0.0563], ["Ga", 0.4994, 0.3341, 0.0569], ["Ga", 0.6658, 0.6662, 0.0568], ["Ga", 0.8333, 0.9984, 0.0585], ["Ga", 0.6646, 0.1666, 0.058], ["Ga", 0.8346, 0.4996, 0.0566], ["Ga", 0.0006, 0.8331, 0.0574], ["Ga", 0.0025, 0.3366, 0.0577], ["N", 0.0, 0.5, 0.0709], ["N", 0.1667, 0.8333, 0.0709], ["N", 0.0, 0.0, 0.0709], ["N", 0.1667, 0.3333, 0.0709], ["N", 0.3333, 0.6667, 0.0709], ["N", 0.3333, 0.1667, 0.0709], ["N", 0.5, 0.5, 0.0709], ["N", 0.6667, 0.8333, 0.0709], ["N", 0.5, 0.0, 0.0709], ["N", 0.6667, 0.3333, 0.0709], ["N", 0.8333, 0.6667, 0.0709], ["N", 0.8333, 0.1667, 0.0709], ["Ga", 0.0, 0.5, 0.1138], ["Ga", 0.1667, 0.8333, 0.1138], ["Ga", 0.0, 0.0, 0.1138], ["Ga", 0.1667, 0.3333, 0.1138], ["Ga", 0.3333, 0.6667, 0.1138], ["Ga", 0.3333, 0.1667, 0.1138], ["Ga", 0.5, 0.5, 0.1138], ["Ga", 0.6667, 0.8333, 0.1138], ["Ga", 0.5, 0.0, 0.1138], ["Ga", 0.6667, 0.3333, 0.1138], ["Ga", 0.8333, 0.6667, 0.1138], ["Ga", 0.8333, 0.1667, 0.1138], ["N", 0.1667, 0.6667, 0.1278], ["N", 0.3333, 1.0, 0.1278], ["N", 0.1667, 0.1667, 0.1278], ["N", 0.3333, 0.5, 0.1278], ["N", 0.5, 0.8333, 0.1278], ["N", 0.5, 0.3333, 0.1278], ["N", 0.6667, 0.6667, 0.1278], ["N", 0.8333, 1.0, 0.1278], ["N", 0.6667, 0.1667, 0.1278], ["N", 0.8333, 0.5, 0.1278], ["N", 0.0, 0.8333, 0.1278], ["N", 1.0, 0.3333, 0.1278], ["Ga", 0.1667, 0.6667, 0.1706], ["Ga", 0.3333, 1.0, 0.1706], ["Ga", 0.1667, 0.1667, 0.1706], ["Ga", 0.3333, 0.5, 0.1706], ["Ga", 0.5, 0.8333, 0.1706], ["Ga", 0.5, 0.3333, 0.1706], ["Ga", 0.6667, 0.6667, 0.1706], ["Ga", 0.8333, 1.0, 0.1706], ["Ga", 0.6667, 0.1667, 0.1706], ["Ga", 0.8333, 0.5, 0.1706], ["Ga", 0.0, 0.8333, 0.1706], ["Ga", 1.0, 0.3333, 0.1706], ["N", 0.0, 0.5, 0.1847], ["N", 0.1667, 0.8333, 0.1847], ["N", 0.0, 0.0, 0.1847], ["N", 0.1667, 0.3333, 0.1847], ["N", 0.3333, 0.6667, 0.1847], ["N", 0.3333, 0.1667, 0.1847], ["N", 0.5, 0.5, 0.1847], ["N", 0.6667, 0.8333, 0.1847], ["N", 0.5, 0.0, 0.1847], ["N", 0.6667, 0.3333, 0.1847], ["N", 0.8333, 0.6667, 0.1847], ["N", 0.8333, 0.1667, 0.1847], ["Ga", 0.0, 0.5, 0.2275], ["Ga", 0.1667, 0.8333, 0.2275], ["Ga", 0.0, 0.0, 0.2275], ["Ga", 0.1667, 0.3333, 0.2275], ["Ga", 0.3333, 0.6667, 0.2275], ["Ga", 0.3333, 0.1667, 0.2275], ["Ga", 0.5, 0.5, 0.2275], ["Ga", 0.6667, 0.8333, 0.2275], ["Ga", 0.5, 0.0, 0.2275], ["Ga", 0.6667, 0.3333, 0.2275], ["Ga", 0.8333, 0.6667, 0.2275], ["Ga", 0.8333, 0.1667, 0.2275], ["N", 0.1667, 0.6667, 0.2415], ["N", 0.3333, 1.0, 0.2415], ["N", 0.1667, 0.1667, 0.2415], ["N", 0.3333, 0.5, 0.2415], ["N", 0.5, 0.8333, 0.2415], ["N", 0.5, 0.3333, 0.2415], ["N", 0.6667, 0.6667, 0.2415], ["N", 0.8333, 1.0, 0.2415], ["N", 0.6667, 0.1667, 0.2415], ["N", 0.8333, 0.5, 0.2415], ["N", 0.0, 0.8333, 0.2415], ["N", 1.0, 0.3333, 0.2415], ["H", 0.3333, 1.0, 0.2639], ["H", 0.1667, 0.1667, 0.2639], ["H", 0.3333, 0.5, 0.2639], ["H", 0.5, 0.8333, 0.2639], ["H", 0.6667, 0.6667, 0.2639], ["H", 0.6667, 0.1667, 0.2639], ["H", 0.8333, 0.5, 0.2639], ["H", 0.0, 0.8333, 0.2639], ["H", 1.0, 0.3333, 0.2639], ["Mg", 0.8201, 0.6119, 0.837], ["O", 0.7972, 0.4511, 0.8669], ["O", 0.3676, 0.9002, 0.6988], ["Mg", 0.8411, 0.8348, 0.6692], ["Mg", 0.9707, 0.0733, 0.7554], ["Be", 0.4259, 0.5507, 0.8355], ["O", 0.4362, 0.651, 0.709], ["O", 0.1595, 0.1574, 0.9031], ["O", 0.6766, 0.998, 0.6992], ["O", 0.1161, 0.8959, 0.9082], ["O", 0.0032, 0.7196, 0.8595], ["O", 0.493, 0.5072, 0.6554], ["Mg", 0.3922, 0.05, 0.8774], ["Mg", 0.9945, 0.5436, 0.8805], ["O", 0.2036, 0.9032, 0.7649], ["Mg", 0.1592, 0.844, 0.835], ["Be", 0.3128, 0.791, 0.8856], ["O", 0.2944, 0.4775, 0.9101], ["Mg", 0.2145, 0.3108, 0.735], ["O", 0.0515, 0.9182, 0.8091], ["O", 0.7071, 0.3291, 0.6535], ["Mg", 0.3296, 0.3388, 0.6706], ["Mg", 0.9373, 0.2134, 0.8063], ["O", 0.674, 0.4294, 0.811], ["Be", 0.0087, 0.7651, 0.8908], ["Mg", 0.8315, 0.4907, 0.9427], ["O", 0.9733, 0.4562, 0.656], ["O", 0.0228, 0.5163, 0.9563], ["O", 0.116, 0.6823, 0.6936], ["Mg", 0.988, 0.8217, 0.9424], ["O", 0.4919, 0.5818, 0.8049], ["O", 0.1933, 0.8807, 0.6539], ["O", 0.6036, 0.0907, 0.7456], ["O", 0.3191, 0.1672, 0.9604], ["O", 0.7829, 0.7409, 0.813], ["Be", 0.6889, 0.1369, 0.7137], ["Be", 0.2924, 0.5764, 0.7334], ["O", 0.3538, 0.6693, 0.9558], ["O", 0.6863, 0.8609, 0.9606], ["Mg", 0.1139, 0.4201, 0.9322], ["O", 0.8808, 0.9733, 0.8643], ["O", 0.4064, 0.3555, 0.7097], ["Be", 0.7903, 0.0445, 0.855], ["Be", 0.1759, 0.0126, 0.6584], ["Be", 0.2163, 0.1856, 0.7956], ["O", 0.6646, 0.8708, 0.7477], ["Mg", 0.2082, 0.8026, 0.728], ["Be", 0.9988, 0.3041, 0.8702], ["O", 0.9739, 0.3419, 0.901], ["Mg", 0.3345, 0.0048, 0.9398], ["Mg", 0.0564, 0.0393, 0.8399], ["Mg", 0.6516, 0.5783, 0.7894], ["O", 0.1532, 0.6892, 0.8117], ["Mg", 0.4907, 0.3373, 0.9404], ["O", 0.3089, 0.1605, 0.655], ["O", 0.3485, 0.1684, 0.7979], ["Mg", 0.6838, 0.6858, 0.9432], ["O", 0.914, 0.6274, 0.9095], ["O", 0.8732, 0.2052, 0.8505], ["Be", 0.6792, 1.0, 0.6643], ["Be", 0.2705, 0.5542, 0.8794], ["O", 0.3719, 0.3944, 0.8458], ["O", 0.0237, 0.1755, 0.7157], ["Be", 0.2099, 0.3709, 0.8307], ["O", 0.7722, 0.4849, 0.7068], ["Mg", 0.6376, 0.2954, 0.8894], ["O", 0.1709, 0.8385, 0.9606], ["O", 0.1519, 0.4008, 0.8609], ["O", 0.3461, 0.4912, 0.7552], ["Be", 0.4545, 0.8085, 0.8408], ["Be", 0.9242, 0.3818, 0.7732], ["O", 0.5462, 0.6746, 0.9143], ["Be", 0.8374, 0.9532, 0.9432], ["O", 0.9602, 0.2729, 0.7605], ["O", 0.5456, 0.1928, 0.853], ["Mg", 0.7089, 0.7953, 0.8466], ["O", 0.0242, 0.0047, 0.6551], ["O", 0.6356, 0.9313, 0.8509], ["O", 0.5407, 0.0008, 0.6526], ["O", 0.8203, 0.8542, 0.7093], ["O", 0.9325, 0.8696, 0.7615], ["O", 0.8277, 0.6552, 0.9624], ["Mg", 0.4754, 0.3002, 0.8278], ["O", 0.1936, 0.6365, 0.8926], ["Be", 0.8326, 0.3053, 0.6659], ["Be", 0.4123, 0.571, 0.9338], ["Be", 0.4889, 0.1005, 0.7284], ["Mg", 0.487, 0.6802, 0.6688], ["Mg", 0.2656, 0.3282, 0.8826], ["Be", 0.8639, 0.9622, 0.8982], ["O", 0.4901, 0.5075, 0.9583], ["O", 0.7071, 0.6294, 0.7472], ["O", 0.1275, 0.2169, 0.8184], ["Be", 0.8052, 0.7879, 0.7405], ["Mg", 0.6628, 0.9871, 0.7808], ["O", 0.6988, 0.1698, 0.8025], ["O", 0.8427, 0.8451, 0.9193], ["O", 0.4773, 0.8734, 0.8062], ["O", 0.9598, 0.4145, 0.8066], ["Be", 0.8435, 0.2059, 0.9134], ["O", 0.829, 0.1557, 0.6543], ["Mg", 0.301, 0.797, 0.785], ["O", 0.4703, 0.1704, 0.9151], ["O", 0.2293, 0.4885, 0.8076], ["O", 0.7067, 0.6419, 0.8696], ["O", 0.522, 0.0299, 0.9589], ["Mg", 0.6445, 0.2747, 0.7753], ["O", 0.2153, 0.0328, 0.8602], ["O", 0.311, 0.6825, 0.6555], ["Mg", 0.9259, 0.5921, 0.6772], ["O", 0.3045, 0.7171, 0.7476], ["O", 0.1332, 0.3089, 0.9614], ["Mg", 0.5126, 0.5511, 0.7305], ["Be", 0.6008, 0.1797, 0.9403], ["Be", 0.1584, 0.0301, 0.8909], ["O", 0.4055, 0.6541, 0.8558], ["O", 0.5771, 0.3751, 0.7503], ["Be", 0.7684, 0.5567, 0.8889], ["Be", 0.4448, 0.283, 0.7338], ["Be", 0.0669, 0.8885, 0.777], ["Mg", 0.1524, 0.5193, 0.6787], ["O", 0.6498, 0.3273, 0.9607], ["Be", 0.9945, 0.2987, 0.7256], ["O", 0.6737, 0.8491, 0.6538], ["Mg", 0.5226, 0.8547, 0.9363], ["Be", 0.7317, 0.9181, 0.7178], ["Be", 0.2836, 0.083, 0.7662], ["O", 0.7266, 0.2343, 0.9193], ["Mg", 0.6011, 0.3519, 0.684], ["O", 0.982, 0.9907, 0.962], ["O", 0.831, 0.4231, 0.7549], ["Mg", 0.556, 0.0444, 0.8305], ["O", 0.1617, 0.3382, 0.6565], ["O", 0.8575, 0.0126, 0.7952], ["Be", 0.8857, 0.8801, 0.7964], ["O", 0.371, 0.8723, 0.9142], ["O", 0.845, 0.2851, 0.7054], ["O", 0.1742, 0.1533, 0.7632], ["Be", 0.117, 0.5386, 0.8099], ["O", 0.1482, 0.4455, 0.7182], ["Be", 0.8279, 0.397, 0.7219], ["Be", 0.4786, 0.0244, 0.6805], ["Be", 0.3564, 0.5291, 0.7875], ["Mg", 0.2051, 0.7071, 0.9368], ["Mg", 0.1453, 0.1571, 0.9448], ["Be", 0.7237, 0.4985, 0.7398], ["Mg", 0.7728, 0.3297, 0.831], ["Be", 0.2471, 0.7929, 0.6746], ["O", 0.3759, 0.1269, 0.7385], ["Mg", 0.0016, 0.1639, 0.6738], ["O", 0.8485, 0.6794, 0.6537], ["O", 0.8422, 0.0655, 0.9187], ["O", 0.3613, 0.8761, 0.8565], ["O", 0.5605, 0.1639, 0.6982], ["Be", 0.5991, 0.5955, 0.8946], ["O", 0.6283, 0.4742, 0.9094], ["Mg", 0.486, 0.8368, 0.7262]]}, "structure_after_r2scan": {"lattice_angstrom": [[9.567, 5.524, 0.0], [-9.567, 5.524, 0.0], [0.0, 0.0, 45.662]], "sites_fractional": [["Ga", 0.9941, 0.4924, 0.6157], ["Ga", 0.1682, 0.8359, 0.6141], ["Ga", 0.0044, 0.0019, 0.6129], ["Ga", 0.1675, 0.3358, 0.6156], ["Ga", 0.3262, 0.6678, 0.615], ["Ga", 0.3359, 0.1682, 0.6142], ["Ga", 0.5011, 0.5043, 0.6147], ["Ga", 0.6668, 0.8327, 0.6124], ["Ga", 0.5039, 0.9998, 0.6136], ["Ga", 0.6714, 0.3315, 0.615], ["Ga", 0.8356, 0.6647, 0.6139], ["Ga", 0.8335, 0.1646, 0.6131], ["N", 0.1589, 0.6641, 0.6012], ["N", 0.3378, 0.0022, 0.6002], ["N", 0.1694, 0.1705, 0.6001], ["N", 0.3313, 0.5026, 0.6007], ["N", 0.4973, 0.8296, 0.5998], ["N", 0.5038, 0.3355, 0.6018], ["N", 0.669, 0.667, 0.6], ["N", 0.8363, 0.9996, 0.5999], ["N", 0.6688, 0.1657, 0.5992], ["N", 0.8342, 0.4985, 0.6], ["N", 0.0024, 0.8351, 0.5997], ["N", 0.0007, 0.3316, 0.6004], ["Ga", 0.1652, 0.666, 0.5581], ["Ga", 0.3342, 0.0006, 0.5576], ["Ga", 0.1672, 0.1679, 0.5576], ["Ga", 0.3327, 0.5003, 0.5581], ["Ga", 0.4991, 0.8325, 0.5575], ["Ga", 0.5009, 0.3338, 0.5583], ["Ga", 0.667, 0.6663, 0.5575], ["Ga", 0.834, 0.0002, 0.5572], ["Ga", 0.6668, 0.1668, 0.5572], ["Ga", 0.8337, 0.4998, 0.5577], ["Ga", 0.0003, 0.8333, 0.5574], ["Ga", 0.0007, 0.3336, 0.5578], ["N", 0.0, 0.5, 0.5436], ["N", 0.1667, 0.8333, 0.5436], ["N", 0.0, 0.0, 0.5436], ["N", 0.1667, 0.3333, 0.5436], ["N", 0.3333, 0.6667, 0.5436], ["N", 0.3333, 0.1667, 0.5436], ["N", 0.5, 0.5, 0.5436], ["N", 0.6667, 0.8333, 0.5436], ["N", 0.5, 0.0, 0.5436], ["N", 0.6667, 0.3333, 0.5436], ["N", 0.8333, 0.6667, 0.5436], ["N", 0.8333, 0.1667, 0.5436], ["Ga", 0.0, 0.5, 0.5007], ["Ga", 0.1667, 0.8333, 0.5007], ["Ga", 0.0, 0.0, 0.5007], ["Ga", 0.1667, 0.3333, 0.5007], ["Ga", 0.3333, 0.6667, 0.5007], ["Ga", 0.3333, 0.1667, 0.5007], ["Ga", 0.5, 0.5, 0.5007], ["Ga", 0.6667, 0.8333, 0.5007], ["Ga", 0.5, 0.0, 0.5007], ["Ga", 0.6667, 0.3333, 0.5007], ["Ga", 0.8333, 0.6667, 0.5007], ["Ga", 0.8333, 0.1667, 0.5007], ["N", 0.1667, 0.6667, 0.4867], ["N", 0.3333, 1.0, 0.4867], ["N", 0.1667, 0.1667, 0.4867], ["N", 0.3333, 0.5, 0.4867], ["N", 0.5, 0.8333, 0.4867], ["N", 0.5, 0.3333, 0.4867], ["N", 0.6667, 0.6667, 0.4867], ["N", 0.8333, 1.0, 0.4867], ["N", 0.6667, 0.1667, 0.4867], ["N", 0.8333, 0.5, 0.4867], ["N", 0.0, 0.8333, 0.4867], ["N", 1.0, 0.3333, 0.4867], ["Ga", 0.1667, 0.6667, 0.4438], ["Ga", 0.3333, 1.0, 0.4438], ["Ga", 0.1667, 0.1667, 0.4438], ["Ga", 0.3333, 0.5, 0.4438], ["Ga", 0.5, 0.8333, 0.4438], ["Ga", 0.5, 0.3333, 0.4438], ["Ga", 0.6667, 0.6667, 0.4438], ["Ga", 0.8333, 1.0, 0.4438], ["Ga", 0.6667, 0.1667, 0.4438], ["Ga", 0.8333, 0.5, 0.4438], ["Ga", 0.0, 0.8333, 0.4438], ["Ga", 1.0, 0.3333, 0.4438], ["N", 0.0, 0.5, 0.4298], ["N", 0.1667, 0.8333, 0.4298], ["N", 0.0, 0.0, 0.4298], ["N", 0.1667, 0.3333, 0.4298], ["N", 0.3333, 0.6667, 0.4298], ["N", 0.3333, 0.1667, 0.4298], ["N", 0.5, 0.5, 0.4298], ["N", 0.6667, 0.8333, 0.4298], ["N", 0.5, 0.0, 0.4298], ["N", 0.6667, 0.3333, 0.4298], ["N", 0.8333, 0.6667, 0.4298], ["N", 0.8333, 0.1667, 0.4298], ["Ga", 0.0, 0.5, 0.3869], ["Ga", 0.1667, 0.8333, 0.3869], ["Ga", 0.0, 0.0, 0.3869], ["Ga", 0.1667, 0.3333, 0.3869], ["Ga", 0.3333, 0.6667, 0.3869], ["Ga", 0.3333, 0.1667, 0.3869], ["Ga", 0.5, 0.5, 0.3869], ["Ga", 0.6667, 0.8333, 0.3869], ["Ga", 0.5, 0.0, 0.3869], ["Ga", 0.6667, 0.3333, 0.3869], ["Ga", 0.8333, 0.6667, 0.3869], ["Ga", 0.8333, 0.1667, 0.3869], ["N", 0.1667, 0.6667, 0.3729], ["N", 0.3333, 1.0, 0.3729], ["N", 0.1667, 0.1667, 0.3729], ["N", 0.3333, 0.5, 0.3729], ["N", 0.5, 0.8333, 0.3729], ["N", 0.5, 0.3333, 0.3729], ["N", 0.6667, 0.6667, 0.3729], ["N", 0.8333, 1.0, 0.3729], ["N", 0.6667, 0.1667, 0.3729], ["N", 0.8333, 0.5, 0.3729], ["N", 0.0, 0.8333, 0.3729], ["N", 1.0, 0.3333, 0.3729], ["H", 0.3333, 1.0, 0.3506], ["H", 0.1667, 0.1667, 0.3506], ["H", 0.3333, 0.5, 0.3506], ["H", 0.5, 0.8333, 0.3506], ["H", 0.6667, 0.6667, 0.3506], ["H", 0.6667, 0.1667, 0.3506], ["H", 0.8333, 0.5, 0.3506], ["H", 0.0, 0.8333, 0.3506], ["H", 1.0, 0.3333, 0.3506], ["Ga", 0.0056, 0.5038, 0.9974], ["Ga", 0.1677, 0.8333, 0.0007], ["Ga", 0.9982, 0.9979, 0.0019], ["Ga", 0.1633, 0.3304, 0.9999], ["Ga", 0.3354, 0.6642, 0.9971], ["Ga", 0.3299, 0.1662, 0.0004], ["Ga", 0.4946, 0.4992, 0.9989], ["Ga", 0.6669, 0.8368, 0.0006], ["Ga", 0.5017, 0.0025, 0.9991], ["Ga", 0.6627, 0.3326, 0.0006], ["Ga", 0.8311, 0.6635, 0.002], ["Ga", 0.8347, 0.1692, 0.0077], ["N", 0.1706, 0.6663, 0.0132], ["N", 0.3355, 0.0016, 0.0141], ["N", 0.1639, 0.1652, 0.015], ["N", 0.3296, 0.4986, 0.0136], ["N", 0.498, 0.8336, 0.0131], ["N", 0.4974, 0.3346, 0.0142], ["N", 0.6631, 0.6668, 0.014], ["N", 0.8327, 0.0013, 0.0155], ["N", 0.6663, 0.1673, 0.0147], ["N", 0.8352, 0.4964, 0.0138], ["N", 0.9995, 0.8315, 0.015], ["N", 0.0001, 0.3375, 0.0145], ["Ga", 0.1677, 0.6664, 0.056], ["Ga", 0.3335, 0.0004, 0.0566], ["Ga", 0.1669, 0.1669, 0.0571], ["Ga", 0.3333, 0.5006, 0.0562], ["Ga", 0.4986, 0.8328, 0.0561], ["Ga", 0.4991, 0.3339, 0.0567], ["Ga", 0.6655, 0.666, 0.0567], ["Ga", 0.8332, 0.9986, 0.0582], ["Ga", 0.6646, 0.1665, 0.0577], ["Ga", 0.8344, 0.4993, 0.0565], ["Ga", 0.0004, 0.8329, 0.0572], ["Ga", 0.0022, 0.3364, 0.0575], ["N", 0.0, 0.5, 0.0709], ["N", 0.1667, 0.8333, 0.0709], ["N", 0.0, 0.0, 0.0709], ["N", 0.1667, 0.3333, 0.0709], ["N", 0.3333, 0.6667, 0.0709], ["N", 0.3333, 0.1667, 0.0709], ["N", 0.5, 0.5, 0.0709], ["N", 0.6667, 0.8333, 0.0709], ["N", 0.5, 0.0, 0.0709], ["N", 0.6667, 0.3333, 0.0709], ["N", 0.8333, 0.6667, 0.0709], ["N", 0.8333, 0.1667, 0.0709], ["Ga", 0.0, 0.5, 0.1138], ["Ga", 0.1667, 0.8333, 0.1138], ["Ga", 0.0, 0.0, 0.1138], ["Ga", 0.1667, 0.3333, 0.1138], ["Ga", 0.3333, 0.6667, 0.1138], ["Ga", 0.3333, 0.1667, 0.1138], ["Ga", 0.5, 0.5, 0.1138], ["Ga", 0.6667, 0.8333, 0.1138], ["Ga", 0.5, 0.0, 0.1138], ["Ga", 0.6667, 0.3333, 0.1138], ["Ga", 0.8333, 0.6667, 0.1138], ["Ga", 0.8333, 0.1667, 0.1138], ["N", 0.1667, 0.6667, 0.1278], ["N", 0.3333, 1.0, 0.1278], ["N", 0.1667, 0.1667, 0.1278], ["N", 0.3333, 0.5, 0.1278], ["N", 0.5, 0.8333, 0.1278], ["N", 0.5, 0.3333, 0.1278], ["N", 0.6667, 0.6667, 0.1278], ["N", 0.8333, 1.0, 0.1278], ["N", 0.6667, 0.1667, 0.1278], ["N", 0.8333, 0.5, 0.1278], ["N", 0.0, 0.8333, 0.1278], ["N", 1.0, 0.3333, 0.1278], ["Ga", 0.1667, 0.6667, 0.1706], ["Ga", 0.3333, 1.0, 0.1706], ["Ga", 0.1667, 0.1667, 0.1706], ["Ga", 0.3333, 0.5, 0.1706], ["Ga", 0.5, 0.8333, 0.1706], ["Ga", 0.5, 0.3333, 0.1706], ["Ga", 0.6667, 0.6667, 0.1706], ["Ga", 0.8333, 1.0, 0.1706], ["Ga", 0.6667, 0.1667, 0.1706], ["Ga", 0.8333, 0.5, 0.1706], ["Ga", 0.0, 0.8333, 0.1706], ["Ga", 1.0, 0.3333, 0.1706], ["N", 0.0, 0.5, 0.1847], ["N", 0.1667, 0.8333, 0.1847], ["N", 0.0, 0.0, 0.1847], ["N", 0.1667, 0.3333, 0.1847], ["N", 0.3333, 0.6667, 0.1847], ["N", 0.3333, 0.1667, 0.1847], ["N", 0.5, 0.5, 0.1847], ["N", 0.6667, 0.8333, 0.1847], ["N", 0.5, 0.0, 0.1847], ["N", 0.6667, 0.3333, 0.1847], ["N", 0.8333, 0.6667, 0.1847], ["N", 0.8333, 0.1667, 0.1847], ["Ga", 0.0, 0.5, 0.2275], ["Ga", 0.1667, 0.8333, 0.2275], ["Ga", 0.0, 0.0, 0.2275], ["Ga", 0.1667, 0.3333, 0.2275], ["Ga", 0.3333, 0.6667, 0.2275], ["Ga", 0.3333, 0.1667, 0.2275], ["Ga", 0.5, 0.5, 0.2275], ["Ga", 0.6667, 0.8333, 0.2275], ["Ga", 0.5, 0.0, 0.2275], ["Ga", 0.6667, 0.3333, 0.2275], ["Ga", 0.8333, 0.6667, 0.2275], ["Ga", 0.8333, 0.1667, 0.2275], ["N", 0.1667, 0.6667, 0.2415], ["N", 0.3333, 1.0, 0.2415], ["N", 0.1667, 0.1667, 0.2415], ["N", 0.3333, 0.5, 0.2415], ["N", 0.5, 0.8333, 0.2415], ["N", 0.5, 0.3333, 0.2415], ["N", 0.6667, 0.6667, 0.2415], ["N", 0.8333, 1.0, 0.2415], ["N", 0.6667, 0.1667, 0.2415], ["N", 0.8333, 0.5, 0.2415], ["N", 0.0, 0.8333, 0.2415], ["N", 1.0, 0.3333, 0.2415], ["H", 0.3333, 1.0, 0.2639], ["H", 0.1667, 0.1667, 0.2639], ["H", 0.3333, 0.5, 0.2639], ["H", 0.5, 0.8333, 0.2639], ["H", 0.6667, 0.6667, 0.2639], ["H", 0.6667, 0.1667, 0.2639], ["H", 0.8333, 0.5, 0.2639], ["H", 0.0, 0.8333, 0.2639], ["H", 1.0, 0.3333, 0.2639], ["Mg", 0.8145, 0.5959, 0.837], ["O", 0.7904, 0.438, 0.8674], ["O", 0.3649, 0.8963, 0.6991], ["Mg", 0.8415, 0.8287, 0.6688], ["Mg", 0.9566, 0.0499, 0.7554], ["Be", 0.4233, 0.5381, 0.8358], ["O", 0.4358, 0.6494, 0.7093], ["O", 0.1549, 0.1434, 0.9032], ["O", 0.6751, 0.9878, 0.6989], ["O", 0.1096, 0.8806, 0.9079], ["O", 0.9994, 0.7032, 0.8594], ["O", 0.4849, 0.5139, 0.6542], ["Mg", 0.3881, 0.0344, 0.8778], ["Mg", 0.9886, 0.5283, 0.881], ["O", 0.2014, 0.8946, 0.7646], ["Mg", 0.1553, 0.8272, 0.835], ["Be", 0.3087, 0.778, 0.8857], ["O", 0.294, 0.4648, 0.9103], ["Mg", 0.1774, 0.3058, 0.7447], ["O", 0.0488, 0.9031, 0.8094], ["O", 0.7039, 0.3234, 0.654], ["Mg", 0.3349, 0.3406, 0.6714], ["Mg", 0.9373, 0.1978, 0.8078], ["O", 0.6702, 0.4139, 0.8116], ["Be", 0.0033, 0.7501, 0.8905], ["Mg", 0.8279, 0.4843, 0.9429], ["O", 0.97, 0.4503, 0.6564], ["O", 0.0208, 0.5132, 0.9565], ["O", 0.1145, 0.6768, 0.6937], ["Mg", 0.9843, 0.8155, 0.9422], ["O", 0.4915, 0.5731, 0.8054], ["O", 0.1924, 0.878, 0.654], ["O", 0.5837, 0.0566, 0.7452], ["O", 0.3154, 0.1631, 0.9603], ["O", 0.78, 0.7243, 0.813], ["Be", 0.6798, 0.1219, 0.7143], ["Be", 0.2938, 0.5729, 0.733], ["O", 0.3486, 0.6627, 0.9557], ["O", 0.6833, 0.8564, 0.9606], ["Mg", 0.1149, 0.4191, 0.9319], ["O", 0.8789, 0.9612, 0.8648], ["O", 0.4443, 0.3605, 0.7062], ["Be", 0.788, 0.0318, 0.8557], ["Be", 0.176, 0.01, 0.6589], ["Be", 0.2089, 0.1664, 0.7968], ["O", 0.6879, 0.8725, 0.7479], ["Mg", 0.2054, 0.7923, 0.7283], ["Be", 0.9966, 0.293, 0.8708], ["O", 0.9717, 0.3362, 0.9013], ["Mg", 0.3317, 0.9997, 0.9401], ["Mg", 0.0518, 0.0221, 0.8404], ["Mg", 0.6464, 0.5626, 0.7895], ["O", 0.1548, 0.6751, 0.8118], ["Mg", 0.4865, 0.3308, 0.9401], ["O", 0.3069, 0.1586, 0.6549], ["O", 0.3443, 0.1558, 0.7978], ["Mg", 0.6806, 0.6799, 0.9432], ["O", 0.9072, 0.6152, 0.9095], ["O", 0.8691, 0.1929, 0.8519], ["Be", 0.6799, 0.9956, 0.6642], ["Be", 0.2681, 0.5417, 0.8793], ["O", 0.3705, 0.3818, 0.8461], ["O", 0.0102, 0.1615, 0.7162], ["Be", 0.2085, 0.356, 0.8312], ["O", 0.7745, 0.4781, 0.7084], ["Mg", 0.6328, 0.2828, 0.8894], ["O", 0.1684, 0.8348, 0.9608], ["O", 0.1495, 0.3875, 0.8613], ["O", 0.3459, 0.4837, 0.7549], ["Be", 0.446, 0.792, 0.8405], ["Be", 0.9292, 0.369, 0.7748], ["O", 0.5432, 0.6692, 0.9144], ["Be", 0.8345, 0.947, 0.9432], ["O", 0.9717, 0.2638, 0.7618], ["O", 0.542, 0.1773, 0.8534], ["Mg", 0.7081, 0.7852, 0.8457], ["O", 0.0236, 0.0014, 0.6549], ["O", 0.6339, 0.9197, 0.8513], ["O", 0.5403, 0.996, 0.6526], ["O", 0.8182, 0.8397, 0.7088], ["O", 0.9257, 0.8535, 0.7621], ["O", 0.8247, 0.6497, 0.9624], ["Mg", 0.4706, 0.2841, 0.8279], ["O", 0.1906, 0.6234, 0.8935], ["Be", 0.8292, 0.2991, 0.6656], ["Be", 0.4108, 0.5629, 0.9336], ["Be", 0.4756, 0.0816, 0.728], ["Mg", 0.4859, 0.6839, 0.6691], ["Mg", 0.2629, 0.3142, 0.8827], ["Be", 0.8631, 0.9547, 0.8985], ["O", 0.4879, 0.5025, 0.9584], ["O", 0.695, 0.6199, 0.7472], ["O", 0.1243, 0.201, 0.82], ["Be", 0.7895, 0.7818, 0.7419], ["Mg", 0.6615, 0.9725, 0.7821], ["O", 0.6976, 0.1565, 0.8026], ["O", 0.8387, 0.8375, 0.9197], ["O", 0.4746, 0.8591, 0.8065], ["O", 0.9607, 0.3997, 0.8083], ["Be", 0.8416, 0.1988, 0.9135], ["O", 0.8289, 0.1527, 0.6545], ["Mg", 0.2997, 0.789, 0.7851], ["O", 0.4672, 0.1622, 0.9153], ["O", 0.2277, 0.4704, 0.8074], ["O", 0.7028, 0.6323, 0.8697], ["O", 0.5174, 0.0235, 0.959], ["Mg", 0.6485, 0.2713, 0.7769], ["O", 0.2126, 0.0191, 0.8605], ["O", 0.3075, 0.6808, 0.6555], ["Mg", 0.9235, 0.5865, 0.6783], ["O", 0.3064, 0.7113, 0.7478], ["O", 0.1277, 0.3039, 0.9614], ["Mg", 0.5071, 0.541, 0.7287], ["Be", 0.5964, 0.1725, 0.9402], ["Be", 0.1543, 0.0161, 0.8909], ["O", 0.3992, 0.6396, 0.8559], ["O", 0.5792, 0.3647, 0.7515], ["Be", 0.7616, 0.5448, 0.8889], ["Be", 0.449, 0.2788, 0.7333], ["Be", 0.0627, 0.8751, 0.7769], ["Mg", 0.1504, 0.5138, 0.6793], ["O", 0.6461, 0.3215, 0.9606], ["Be", 0.9788, 0.2828, 0.725], ["O", 0.6762, 0.8482, 0.6533], ["Mg", 0.518, 0.8463, 0.9359], ["Be", 0.7387, 0.9134, 0.7164], ["Be", 0.2796, 0.0744, 0.7658], ["O", 0.7232, 0.2243, 0.9196], ["Mg", 0.6008, 0.3419, 0.686], ["O", 0.9797, 0.9854, 0.962], ["O", 0.8364, 0.4082, 0.7568], ["Mg", 0.5539, 0.0302, 0.8309], ["O", 0.1623, 0.3353, 0.6569], ["O", 0.8544, 0.9967, 0.7976], ["Be", 0.8829, 0.8638, 0.7968], ["O", 0.3666, 0.8654, 0.9139], ["O", 0.8384, 0.2732, 0.7072], ["O", 0.1625, 0.1383, 0.7645], ["Be", 0.1184, 0.5244, 0.8106], ["O", 0.1423, 0.4384, 0.7189], ["Be", 0.8271, 0.3887, 0.724], ["Be", 0.4768, 0.0175, 0.6805], ["Be", 0.3579, 0.5209, 0.7876], ["Mg", 0.2004, 0.7027, 0.9368], ["Mg", 0.1407, 0.1525, 0.9446], ["Be", 0.7141, 0.4941, 0.739], ["Mg", 0.7714, 0.3147, 0.8319], ["Be", 0.2441, 0.7883, 0.6747], ["O", 0.3702, 0.1219, 0.7377], ["Mg", 0.0038, 0.1607, 0.6741], ["O", 0.8492, 0.6729, 0.6534], ["O", 0.8431, 0.0602, 0.9189], ["O", 0.3562, 0.8608, 0.8565], ["O", 0.5601, 0.1534, 0.6991], ["Be", 0.5948, 0.5883, 0.8945], ["O", 0.6211, 0.4655, 0.9093], ["Mg", 0.4922, 0.8385, 0.7276]]}, "definitions": "The barrier for holes is the channel's valence edge less the insulator's, and that for electrons is the insulator's conduction edge less the channel's. By our own rule, the glass's valence edge passes over one filled level for every 20 anions, which in oxides usually puts it 0.2 to 0.7 eV under the highest, and with nitrogen can put it further. Its conduction edge passes over up to as many empty levels that are spread over fewer than ten atoms.", "run_times": ["r²SCAN and HSE06 on the channel's crystal (4 atoms): 11 s on 16 vCPUs (Intel Xeon).", "melt, quench and vibrations of the glass with PET-MAD, 6 runs (140 atoms): 1,438 to 3,359 s each on 4 vCPUs (AMD EPYC, Intel Xeon).", "r²SCAN relaxation of the glass in the DFT code, 6 runs (140 atoms): 114 to 483 s each on 16 vCPUs (AMD EPYC, Intel Xeon).", "levels of the glass in the DFT code, once with HSE06 and twice with dielectric-dependent PBE0, 6 runs (140 atoms): 265 to 585 s each on 16 vCPUs (AMD EPYC, Intel Xeon).", "melt and quench of the insulator on the channel with PET-MAD, 10 runs (325 atoms): 763 to 2,789 s each on 16 vCPUs (AMD EPYC, Intel Xeon).", "r²SCAN relaxation of the stack in the DFT code, 10 runs (415 atoms): 359 to 838 s each on 16 vCPUs (AMD EPYC, Intel Xeon)."]}